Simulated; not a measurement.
{"formula": "Ca5PbS6", "space_group": "C2/m", "property": "band gap", "method": {"name": "HSE06, without phonons or spin–orbit coupling, but for the values that name the coupling", "program": "dft", "known_error": "In our tests on 150 semiconductors to which it gave 1 to 4 eV, HSE06 missed the measured gap by 0.3 eV on average, and was up to about 1 eV too narrow in ionic ones."}, "notes": ["HSE06's band edges were sought on its k-mesh, at points where the ground state's bands lie at or near their edges, and where its own levels pointed to a narrower gap. So a place that symmetry doesn't fix is usually taken from those bands, and is only rough.", "The change that spin–orbit coupling makes to the gap is from HSE06 made self-consistent with it.", "Coordinates of k are in the reciprocal axes of the conventional cell."], "structure": {"cell": {"a": 7.047, "b": 12.205, "c": 7.042, "beta": 109.5}, "sites": [["Ca", "2a", 0, 0, 0], ["Ca", "4g", 0, 0.3353, 0], ["Ca", "4h", 0, 0.1673, 0.5], ["Pb", "2d", 0, 0.5, 0.5], ["S", "4i", 0.2429, 0, 0.7557], ["S", "8j", 0.2437, 0.1712, 0.2453]], "relaxed_in": "r²SCAN", "starting_structure": "a calculated one from the Alexandria database"}, "values": {"band_gap_eV": 3.34, "gap_type": "indirect", "valence_top_at": "near k = (0.17, 0, 0.33)", "conduction_bottom_at": "zone-boundary point k = (0, 1, 0)", "least_direct_gap_eV": 3.66, "least_direct_gap_at": "zone-boundary point k = (0, 1, 0)", "band_gap_with_spin_orbit_eV": 3.32, "least_direct_gap_with_spin_orbit_eV": 3.57}, "ground_state": {"method": "r²SCAN", "program": "dft", "energy_above_hull_meV_per_atom": 13, "band_gap_eV": 2.83, "band_gap_with_spin_orbit_eV": 2.82, "magnetic_order": "none"}, "run_times": {"this_property": ["HSE06 single point with band energies, 2 runs (12 atoms): 9 s (18 k-points, bands at 2 k-points) and 17 s (36 k-points, bands at 4 k-points) on 16 vCPUs (Intel Xeon).", "HSE06+SOC single point with band energies (12 atoms, 18 k-points, bands at 2 k-points): 60 s on 16 vCPUs (Intel Xeon).", "Together these used 23 vCPU-minutes."]}}